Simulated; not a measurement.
{"formula": "EuCuIn4", "space_group": "Cmcm", "property": "surface energy and work function", "of": {"face": "(0 0 1)", "terminations": ["In, with In at 0.36 Å and In at 0.72 Å beneath it as cut", "EuCuIn, with In at 1.48 Å beneath it as cut"]}, "method": {"name": "r²SCAN on a slab", "program": "dft", "known_error": "In our r²SCAN tests on four faces of Fe and Ni, work functions were 0.25 to 1.0 eV too low, and Fe's mean surface energy matched measurement; other magnets' are untested."}, "notes": ["The slab was started in the crystal's magnetic order, and no other was tried at the face.", "The surface stress is rough: in our test on one face of a metal, it went from 0.8 to 1.9 N/m with the mesh and the thickness.", "The moments are sizes, for each element's outermost atoms, however deep those lie. Each is within a sphere whose radius is about 0.4 of its atom's shortest bond, so a change in that bond at the face changes the value by that alone.", "The slab's two sides differ, so its energy and stress are their means, and any pair of numbers is in the order of the terminations.", "The slab is bare and stoichiometric. A learned potential (PET-OMat) chose its cut and starting positions, from which r²SCAN relaxed it, with its middle held. A reconstruction may have been missed, and no other thickness was tried.", "The remaining notes are on the crystal's structure and ground state.", "r²SCAN puts Eu's filled 4f levels too high, which narrows the gap of a compound of divalent Eu or closes it, and its volume can be 5% too small.", "r²SCAN can choose the wrong magnetic order in a metal."], "values": {"mean_surface_energy_J_per_m2": 0.86, "work_function_eV": [4.15, 3.23], "mean_tensile_surface_stress_averaged_over_directions_N_per_m": 0.4, "outer_atoms_move_out_from_slab_middle_A": [{"In": 0.09}, {"Eu": -0.16, "Cu": -0.32, "In": 0.02}], "moment_within_spheres_of_topmost_atoms_μB": [{"Eu": 6.88}, {"Eu": 6.93}], "their_moment_within_spheres_in_the_crystal_μB": [{"Eu": 6.86}, {"Eu": 6.86}]}, "structure": {"cell": {"a": 4.501, "b": 16.994, "c": 7.363}, "sites": [["Eu", "4c", 0, 0.3807, 0.25], ["Cu", "4c", 0, 0.7268, 0.25], ["In", "4a", 0, 0, 0], ["In", "4c", 0, 0.5721, 0.25], ["In", "8f", 0, 0.186, 0.0488]], "relaxed_in": "r²SCAN", "starting_structure": "a measured one from the Crystallography Open Database", "slab": {"atoms": 48, "thickness_A": 14.7, "surface_cell": {"a": 8.79, "b": 9.0, "gamma": 104.8}}}, "ground_state": {"method": "r²SCAN", "program": "dft", "energy_above_hull_meV_per_atom": 0, "magnetic_order": "antiferromagnetic"}, "notes_on_the_results": {"notes": ["The cut breaks 18.3 Eu–In (3.35 to 3.77 Å), 15.7 In–In (2.96 to 3.68 Å) and 7.8 Cu–In (2.65 to 2.78 Å) bonds per nm², for the two new faces together.", "Another cut of this face gives 0.85 J/m².", "Another cut of this face gives 0.86 J/m²."]}, "run_times": {"this_property": ["The learned potential PET-OMat, first guess at the structure, which DFT may not use (24 atoms): 10 s on 4 vCPUs (Intel Xeon).", "The learned potential PET-OMat, screening and relaxations of candidate slabs, 3 runs (at most 96 atoms): from 62 s (1 face) to 4.2 min (12 faces) on 16 vCPUs (Intel Xeon), summing to 6.3 min.", "r²SCAN relaxation in a fixed cell, 7 runs (spin-polarised, cell with vacuum): from 2.8 min (48 atoms, 20 k-points, 5 steps) to 8.0 min (48 atoms, 25 k-points, 5 steps) on 16 vCPUs, summing to 39 min.", "r²SCAN single point, 10 runs (spin-polarised): from 2.6 min (24 atoms, 392 k-points) to 9.2 min (48 atoms, 42 k-points, cell with vacuum) on 16 vCPUs, summing to 64 min.", "Together these used 29 vCPU-hours.", "These runs were for 7 cuts of its faces together."]}}